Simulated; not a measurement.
{"material": "K(110) on TaB(111) (CrB structure)", "family": "metal films on borides", "design": {"metal": "K(110)", "substrate": "TaB(111)"}, "interface": "K(110) on TaB(111) (CrB structure)", "metal_structure": "bcc", "model": "A clean film on a clean face, at 0 K. It is strained to a common cell with at least six of its atoms to a layer, and never to a smaller one or a multiple of that, even where the two lattices match, so it usually meets the face at many different sites. The work of adhesion is the work to part them, or twice the metal's surface energy if that is less. The contact angle follows from it by the Young–Dupré equation.", "method": "r²SCAN+rVV10 with PAW at 450 eV, in the DFT code. The learned potential PET-MAD searched for the face's reconstruction and the film's placing, and DFT relaxed the lowest that it found, with the ceramic's lower half held and the film's outer layers rigid. There is no dipole correction. Each material's crystal and surface energy, and an insulator's band edges, were calculated once beforehand, and aren't among this design's timed runs.", "check_against_measurements": {"summary": "The work of adhesion was compared with published wetting, mostly read at second hand (Samsonov 1973, Passerone 2006 and 2007, and others). Nearly all is of liquid drops, whose works were divided by 0.78, the median ratio of the liquids' measured tensions to the calculated surface energies. On 18 pairs, changes were 1.21 J/m² off, against 1.36 for predicting none. All 18 were calculated to wet fully, though 13 were measured at over 90°, perhaps on oxidised faces. Each value is then twice the metal's surface energy, whatever the substrate. With one disputed pair, Cu on TiB₂, the method is no better than predicting no change. The height is unchecked. Those pairs are all on TiB₂, ZrB₂ and HfB₂, so the other borides are unchecked, as are films of Sb, Bi and compounds.", "properties": {"work of adhesion": {"bar": "missed, with an error in a change of 1.21 J/m² where at most 0.45 was allowed, and 55% of signs right where 80% were needed", "least_change_taken_as_resolved": "1.3 J/m²"}}}, "caution": "Some of these results are doubtful; see the notes after them.", "work_of_adhesion_J_per_m2": 0.26, "work_to_part_J_per_m2": 1.07, "work_to_part_before_sides_relax_J_per_m2": 1.1, "work_to_part_by_PET_MAD_J_per_m2": 0.92, "given_back_as_sides_relax_J_per_m2": {"film": 0.03, "ceramic": 0.01}, "contact_angle_degrees": 0, "metal_surface_energy_J_per_m2": 0.13, "ceramic_surface_energy_mean_of_both_faces_J_per_m2": 3.65, "first_layer_above_highest_ceramic_atom_angstrom": 2.59, "first_layer_to_nearest_ceramic_atom": {"K–B": {"least_angstrom": 2.98, "mean_angstrom": 2.99, "film_atoms": 7, "film_atoms_near_the_least": 7, "near_means_within_angstrom": 0.35}, "K–Ta": {"least_angstrom": 3.68, "mean_angstrom": 3.71, "film_atoms": 7, "film_atoms_near_the_least": 7, "near_means_within_angstrom": 0.35}}, "in_the_top_angstrom_of_a_cell_of_the_bare_face": "2 B and 2 Ta", "area_angstrom2": 142.4, "film_principal_strains": [0.0186, 0.005], "angle_as_laid_between_film_shortest_in_plane_bond_and_face_shortest_repeat_degrees": 33.5, "k_mesh": [6, 1, 1], "crystals": ["TaB is indexed in Cmcm, with a = 3.272 Å, b = 8.666 Å, c = 3.150 Å, as DFT relaxed it. It started from the Crystallography Open Database's entry 2310099, which PET-MAD relaxed first."], "structure_relaxed_by_PET_MAD": {"cell_angstrom": [[-4.632, 0.0, 0.0], [1.173, -30.748, 0.0], [0.0, 0.0, 32.369]], "elements": ["B", "B", "B", "B", "B", "B", "B", "Ta", "Ta", "Ta", "Ta", "Ta", "Ta", "Ta", "Ta", "Ta", "Ta", "Ta", "Ta", "Ta", "Ta", "B", "B", "B", "B", "B", "B", "B", "B", "B", "B", "B", "B", "B", "B", "Ta", "Ta", "Ta", "Ta", "Ta", "Ta", "Ta", "Ta", "Ta", "Ta", "Ta", "Ta", "Ta", "Ta", "B", "B", "B", "B", "B", "B", "B", "B", "B", "B", "B", "B", "B", "B", "Ta", "Ta", "Ta", "Ta", "Ta", "Ta", "Ta", "Ta", "Ta", "Ta", "Ta", "Ta", "Ta", "Ta", "B", "B", "B", "B", "B", "B", "B", "B", "B", "B", "B", "B", "B", "B", "Ta", "Ta", "Ta", "Ta", "Ta", "Ta", "Ta", "Ta", "Ta", "Ta", "Ta", "Ta", "Ta", "Ta", "B", "B", "B", "B", "B", "B", "B", "K", "K", "K", "K", "K", "K", "K", "K", "K", "K", "K", "K", "K", "K", "K", "K", "K", "K", "K", "K", "K", "K", "K", "K", "K", "K", "K", "K"], "positions_angstrom": [[-1.084, -22.425, 5.5], [0.072, -18.032, 5.5], [-3.404, -13.64, 5.5], [-2.249, -9.247, 5.5], [-1.093, -4.854, 5.5], [-4.569, -0.462, 5.5], [-2.24, -26.818, 5.5], [-2.288, -24.478, 5.654], [-1.132, -20.085, 5.654], [0.024, -15.693, 5.654], [-3.452, -11.3, 5.654], [-2.296, -6.908, 5.654], [-1.14, -2.515, 5.654], [-3.444, -28.871, 5.654], [0.046, -26.202, 6.122], [-3.429, -21.81, 6.122], [-2.274, -17.417, 6.122], [-1.118, -13.025, 6.122], [0.038, -8.632, 6.122], [-3.438, -4.24, 6.122], [-1.109, -30.595, 6.122], [-0.047, -23.825, 6.036], [-3.523, -19.432, 6.036], [-2.367, -15.04, 6.036], [-1.211, -10.647, 6.036], [-0.056, -6.254, 6.036], [-3.531, -1.862, 6.036], [-1.203, -28.217, 6.036], [-1.062, -24.719, 7.627], [0.094, -20.326, 7.627], [-3.382, -15.934, 7.627], [-2.226, -11.541, 7.627], [-1.07, -7.149, 7.627], [0.086, -2.756, 7.627], [-2.218, -29.112, 7.627], [-1.166, -22.34, 7.821], [-0.01, -17.947, 7.821], [-3.486, -13.555, 7.821], [-2.33, -9.162, 7.821], [-1.175, -4.769, 7.821], [-0.019, -0.377, 7.821], [-2.322, -26.732, 7.821], [-3.443, -24.094, 8.265], [-2.287, -19.701, 8.265], [-1.131, -15.309, 8.265], [0.024, -10.916, 8.265], [-3.451, -6.524, 8.265], [-2.296, -2.131, 8.265], [0.033, -28.486, 8.265], [-0.082, -26.108, 8.452], [-3.558, -21.715, 8.452], [-2.402, -17.323, 8.452], [-1.246, -12.93, 8.452], [-0.09, -8.538, 8.452], [-3.566, -4.145, 8.452], [-1.238, -30.501, 8.452], [0.1, -22.601, 9.849], [-3.376, -18.208, 9.848], [-2.22, -13.815, 9.849], [-1.063, -9.423, 9.849], [0.092, -5.03, 9.849], [-3.384, -0.638, 9.849], [-1.055, -26.994, 9.848], [-1.162, -24.617, 10.031], [-0.006, -20.225, 10.031], [-3.482, -15.832, 10.03], [-2.326, -11.439, 10.031], [-1.17, -7.046, 10.031], [-0.015, -2.654, 10.031], [-2.317, -29.01, 10.031], [-3.441, -26.367, 10.445], [-2.286, -21.974, 10.445], [-1.13, -17.582, 10.443], [0.026, -13.188, 10.445], [-3.449, -8.796, 10.443], [-2.294, -4.403, 10.447], [-1.138, -0.012, 10.443], [-3.549, -23.989, 10.648], [-2.393, -19.596, 10.647], [-1.237, -15.203, 10.647], [-0.08, -10.811, 10.647], [-3.556, -6.418, 10.647], [-2.401, -2.026, 10.648], [-0.072, -28.382, 10.647], [0.105, -24.88, 12.218], [-3.373, -20.487, 12.222], [-2.215, -16.094, 12.217], [-1.059, -11.702, 12.225], [0.099, -7.31, 12.22], [-3.381, -2.916, 12.223], [-1.049, -29.273, 12.22], [-0.004, -22.505, 12.205], [-3.48, -18.112, 12.202], [-2.323, -13.72, 12.205], [-1.166, -9.327, 12.204], [-0.01, -4.936, 12.204], [-3.488, -0.541, 12.205], [-1.158, -26.899, 12.202], [-2.29, -24.23, 12.599], [-1.134, -19.836, 12.599], [0.024, -15.445, 12.599], [-3.452, -11.052, 12.602], [-2.293, -6.661, 12.598], [-1.143, -2.266, 12.599], [-3.442, -28.623, 12.599], [-3.467, -26.274, 12.783], [-2.315, -21.881, 12.783], [-1.157, -17.49, 12.776], [-0.001, -13.097, 12.783], [-3.476, -8.706, 12.775], [-2.322, -4.31, 12.789], [0.006, -30.668, 12.775], [-6.908, -51.751, 15.348], [-1.093, -47.38, 15.307], [-4.554, -42.995, 15.364], [-7.94, -38.56, 15.328], [-2.375, -34.19, 15.348], [-5.639, -29.782, 15.33], [-3.477, -56.194, 15.329], [-3.109, -54.175, 19.478], [-4.602, -49.785, 19.317], [-6.346, -45.33, 19.389], [-2.751, -40.937, 19.369], [-4.916, -36.633, 19.223], [-5.507, -32.17, 19.371], [-2.804, -27.803, 19.244], [-6.032, -52.081, 23.12], [-2.891, -47.688, 23.12], [-4.382, -43.296, 23.12], [-5.873, -38.903, 23.12], [-2.732, -34.51, 23.12], [-4.223, -30.118, 23.12], [-4.541, -56.473, 23.12], [-2.971, -54.277, 26.869], [-4.462, -49.884, 26.869], [-5.953, -45.492, 26.869], [-2.812, -41.099, 26.869], [-4.303, -36.707, 26.869], [-5.794, -32.314, 26.869], [-2.653, -27.921, 26.869]]}, "structure_relaxed_by_DFT": {"cell_angstrom": [[-4.632, 0.0, 0.0], [1.173, -30.748, 0.0], [0.0, 0.0, 32.369]], "elements": ["B", "B", "B", "B", "B", "B", "B", "Ta", "Ta", "Ta", "Ta", "Ta", "Ta", "Ta", "Ta", "Ta", "Ta", "Ta", "Ta", "Ta", "Ta", "B", "B", "B", "B", "B", "B", "B", "B", "B", "B", "B", "B", "B", "B", "Ta", "Ta", "Ta", "Ta", "Ta", "Ta", "Ta", "Ta", "Ta", "Ta", "Ta", "Ta", "Ta", "Ta", "B", "B", "B", "B", "B", "B", "B", "B", "B", "B", "B", "B", "B", "B", "Ta", "Ta", "Ta", "Ta", "Ta", "Ta", "Ta", "Ta", "Ta", "Ta", "Ta", "Ta", "Ta", "Ta", "B", "B", "B", "B", "B", "B", "B", "B", "B", "B", "B", "B", "B", "B", "Ta", "Ta", "Ta", "Ta", "Ta", "Ta", "Ta", "Ta", "Ta", "Ta", "Ta", "Ta", "Ta", "Ta", "B", "B", "B", "B", "B", "B", "B", "K", "K", "K", "K", "K", "K", "K", "K", "K", "K", "K", "K", "K", "K", "K", "K", "K", "K", "K", "K", "K", "K", "K", "K", "K", "K", "K", "K"], "positions_angstrom": [[-1.084, -22.425, 5.5], [0.072, -18.032, 5.5], [-3.404, -13.64, 5.5], [-2.249, -9.247, 5.5], [-1.093, -4.854, 5.5], [-4.569, -0.462, 5.5], [-2.24, -26.818, 5.5], [-2.288, -24.478, 5.654], [-1.132, -20.085, 5.654], [0.024, -15.693, 5.654], [-3.452, -11.3, 5.654], [-2.296, -6.908, 5.654], [-1.14, -2.515, 5.654], [-3.444, -28.871, 5.654], [0.046, -26.202, 6.122], [-3.429, -21.81, 6.122], [-2.274, -17.417, 6.122], [-1.118, -13.025, 6.122], [0.038, -8.632, 6.122], [-3.438, -4.24, 6.122], [-1.109, -30.595, 6.122], [-0.047, -23.825, 6.036], [-3.523, -19.432, 6.036], [-2.367, -15.04, 6.036], [-1.211, -10.647, 6.036], [-0.056, -6.254, 6.036], [-3.531, -1.862, 6.036], [-1.203, -28.217, 6.036], [-1.062, -24.719, 7.627], [0.094, -20.326, 7.627], [-3.382, -15.934, 7.627], [-2.226, -11.541, 7.627], [-1.07, -7.149, 7.627], [0.086, -2.756, 7.627], [-2.218, -29.112, 7.627], [-1.166, -22.34, 7.821], [-0.01, -17.947, 7.821], [-3.486, -13.555, 7.821], [-2.33, -9.162, 7.821], [-1.175, -4.769, 7.821], [-0.019, -0.377, 7.821], [-2.322, -26.732, 7.821], [-3.443, -24.094, 8.265], [-2.287, -19.701, 8.265], [-1.131, -15.309, 8.265], [0.024, -10.916, 8.265], [-3.451, -6.524, 8.265], [-2.296, -2.131, 8.265], [0.033, -28.486, 8.265], [-0.082, -26.108, 8.452], [-3.558, -21.715, 8.452], [-2.402, -17.323, 8.452], [-1.246, -12.93, 8.452], [-0.09, -8.538, 8.452], [-3.566, -4.145, 8.452], [-1.238, -30.501, 8.452], [0.093, -22.603, 9.833], [-3.382, -18.21, 9.832], [-2.227, -13.818, 9.833], [-1.071, -9.425, 9.832], [0.085, -5.033, 9.833], [-3.391, -0.64, 9.832], [-1.063, -26.996, 9.832], [-1.18, -24.612, 10.036], [-0.024, -20.219, 10.036], [-3.5, -15.826, 10.036], [-2.344, -11.434, 10.036], [-1.189, -7.041, 10.036], [-0.033, -2.649, 10.036], [-2.336, -29.004, 10.036], [-3.458, -26.358, 10.452], [-2.301, -21.965, 10.452], [-1.145, -17.573, 10.452], [0.01, -13.18, 10.453], [-3.465, -8.787, 10.452], [-2.31, -4.395, 10.453], [-1.154, -0.002, 10.452], [-3.55, -23.98, 10.637], [-2.393, -19.588, 10.638], [-1.238, -15.195, 10.638], [-0.082, -10.802, 10.638], [-3.558, -6.41, 10.638], [-2.402, -2.017, 10.637], [-0.074, -28.373, 10.638], [0.048, -24.896, 12.261], [-3.426, -20.504, 12.26], [-2.271, -16.111, 12.259], [-1.116, -11.719, 12.262], [0.041, -7.326, 12.259], [-3.437, -2.934, 12.263], [-1.106, -29.289, 12.258], [-0.028, -22.518, 12.166], [-3.504, -18.126, 12.164], [-2.348, -13.733, 12.165], [-1.192, -9.34, 12.164], [-0.037, -4.948, 12.165], [-3.513, -0.555, 12.164], [-1.184, -26.911, 12.164], [-2.331, -24.229, 12.608], [-1.172, -19.837, 12.609], [-0.018, -15.445, 12.608], [-3.493, -11.052, 12.61], [-2.337, -6.659, 12.609], [-1.184, -2.266, 12.609], [-3.485, -28.622, 12.609], [-3.512, -26.287, 12.782], [-2.355, -21.895, 12.78], [-1.199, -17.502, 12.779], [-0.044, -13.11, 12.782], [-3.518, -8.717, 12.779], [-2.365, -4.324, 12.782], [-0.035, -30.68, 12.779], [-6.98, -51.771, 15.385], [-1.237, -47.391, 15.365], [-4.701, -42.992, 15.39], [-8.174, -38.599, 15.367], [-2.432, -34.222, 15.386], [-5.853, -29.809, 15.369], [-3.59, -56.191, 15.374], [-3.096, -54.122, 19.432], [-4.55, -49.727, 19.318], [-6.387, -45.343, 19.387], [-2.766, -40.923, 19.352], [-4.871, -36.598, 19.313], [-5.468, -32.139, 19.374], [-2.8, -27.781, 19.315], [-6.037, -52.066, 23.118], [-2.896, -47.673, 23.118], [-4.387, -43.28, 23.118], [-5.878, -38.888, 23.118], [-2.737, -34.495, 23.118], [-4.228, -30.103, 23.118], [-4.546, -56.458, 23.118], [-2.976, -54.262, 26.866], [-4.467, -49.869, 26.866], [-5.958, -45.477, 26.866], [-2.817, -41.084, 26.866], [-4.308, -36.692, 26.866], [-5.799, -32.299, 26.866], [-2.658, -27.906, 26.866]]}, "work_of_adhesion_is_capped": "The calculated work to part is larger than the metal's own work of cohesion, so the work of adhesion is the latter. The work to part is the interface's, and a margin of under about 0.1 J/m² doesn't settle which would break first.", "notes_on_the_results": {"warnings": ["The first layer's atoms have moved sideways against one another by 1.3 Å in rms, so that layer has turned or rearranged under the rest of the film, and the results are for that structure. In PET-MAD this placing takes 0.92 J/m² to part, against a median of 0.92 for all 16."]}, "run_times": ["search of a film's placings with PET-MAD (140 atoms): 140 s on 16 vCPUs (AMD EPYC).", "r²SCAN+rVV10 relaxation of a slab, 5 runs (28 to 140 atoms): 42 to 466 s each on 16 vCPUs (Intel Xeon)."]}